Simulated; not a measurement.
{"formula": "MgV2O6", "space_group": "C2/m", "property": "relaxed structure and ground state", "method": {"name": "LAK", "program": "VASP 6.6.1", "in_general": "The crystal is relaxed with density functional theory in VASP, a plane-wave PAW code, using LAK, a meta-GGA functional, with spin. DFT starts from a learned potential's guess (PET-MAD or PET-OMat) where that lies near the starting structure, and from the starting structure too where the guess goes far. A few collinear magnetic orders are tried wherever a moment survives, and the relaxation keeps the starting symmetry unless such an order lowers it. All this is at 0 K, for perfectly ordered crystals, without zero-point energy, spin–orbit coupling, a Hubbard U or long-range dispersion forces. VASP gives the energies, forces and stresses, and our own optimiser moves the atoms and the cell, with the stress corrected for the finite cutoff."}, "caution": "Some of these results are doubtful; see the notes after them.", "values": {"volume_Å3_per_atom": 11.58, "density_g_per_cm3": 3.54, "formation_energy_eV_per_atom": -2.708, "band_gap_eV": 3.08, "least_direct_gap_eV": 3.11, "magnetic_order": "none"}, "structure": {"cell": {"a": 9.44, "b": 3.423, "c": 6.895, "beta": 110.66}, "sites": [["Mg", "2a", 0, 0, 0], ["V", "4i", 0.1994, 0, 0.6663], ["O", "4i", 0.0493, 0, 0.7373], ["O", "4i", 0.309, 0, 0.4361], ["O", "4i", 0.3527, 0, 0.8838]], "relaxed_in": "LAK", "starting_structure": "a measured one from the Crystallography Open Database", "before_relaxation": {"space_group": "C2/m", "cell": {"a": 9.279, "b": 3.502, "c": 6.731, "beta": 111.77}, "sites": [["Mg", "2a", 0, 0, 0], ["V", "4i", 0.1949, 0, 0.6564], ["O", "4i", 0.0393, 0, 0.7236], ["O", "4i", 0.307, 0, 0.4348], ["O", "4i", 0.3483, 0, 0.8867]]}}, "measured": ["Measured at an unlisted temperature: a = 9.279 Å, b = 3.502 Å, c = 6.731 Å and β = 111.77° (Ng and Calvo, Canadian Journal of Chemistry 50, 3619, 1972; COD 1522587). The relaxed volume is 2.6% larger. In the measured cell, the relaxed fractional coordinates put every atom within 0.11 Å of its measured place."], "notes_on_the_results": {"notes": ["Relaxed MgV₂O₆: space group C2/m, 9 atoms in the primitive cell, 11.58 Å³ per atom, 3.54 g/cm³", "Neighbours: Mg has 6 O (2 at 2.02 and 4 at 2.17 Å) [MgO₆ octahedron, angles 76 to 104°]. V has 5 O (4 at 1.65 to 1.84 and 1 at 2.18 Å) [distorted VO₅ square pyramid; 1 more O at 2.94 Å]. O1 has 1 V at 1.65 Å and 1 Mg at 2.02 Å. O2 has 3 V (2 at 1.84 and 1 at 2.18 Å, the nearest two 137° apart). O3 has 1 V at 1.68 Å and 2 Mg at 2.17 Å. The shortest V–V distance is 3.26 Å, Mg–V 3.42 Å and Mg–Mg 3.42 Å.", "DFT ends in this structure from the starting structure. From a learned potential's guess it ends in another form, which isn't clearly lower.", "Formation energy: −2.708 eV per atom, from hcp Mg (space group P6_3/mmc), bcc V (space group Im-3m, antiferromagnetic in LAK, unlike the real metal) and O₂ molecules.", "Magnetism: no moments survive from a start with parallel spins.", "Band gap (LAK): 3.08 eV, indirect, from a point near k = (0.45, 0.35, 0.32) to a point near k = (0.61, 0.47, −0.23). The least direct gap is 3.11 eV, at a point near k = (0.54, 0.42, −0.56). Here k is in the reciprocal axes of the conventional cell."]}, "run_times": {"this_calculation": ["VASP, LAK single point, 4 runs (9 atoms): from 3.1 min (60 k-points, spin-polarised, light settings) to 5.5 min (200 k-points) on 4 vCPUs (Intel Xeon), summing to 16 min.", "The learned potential PET-OMat, finite-difference Hessian to precondition DFT's relaxation, 3 runs (9 atoms): 9 to 10 s each on 4 vCPUs (AMD EPYC), summing to 29 s.", "VASP, LAK relaxation, 3 runs (9 atoms): from 5.9 min (60 k-points, 4 steps) to 8.0 min (50 k-points, 6 steps) on 4 vCPUs (Intel Xeon), summing to 20 min.", "VASP, LAK single point with band energies (9 atoms, 108 k-points, bands at 246 k-points): 5.1 min on 16 vCPUs (AMD EPYC).", "Together these used 3.8 vCPU-hours."]}}